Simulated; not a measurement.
{"formula": "MnCoSb", "space_group": "F-43m", "property": "magnetic moments under pressure", "method": {"name": "r²SCAN, from cells of slightly less and more volume with the shape and atoms relaxed, at 0 K", "program": "dft", "known_error": "In our tests of r²SCAN on three strongly magnetic metals, the net moment's fall with pressure was within 12% of the measured one in two of them, but three times too small in YFe₂, and in 29 crystals whose d ln m/d ln V was 1 or more, another meta-GGA found no magnetic order in half, and typically differed by a factor of two in the rest."}, "notes": ["r²SCAN can give V, Cr or Mn moments that are too large, or that the real metal lacks, and may then make it far too soft. In one test, on ten metals in which a third or more of the atoms were of those elements and had at least 1 μB, three bulk moduli were 24 to 43% below the measured ones, and the rest within 18%.", "The values leave out spin–orbit coupling.", "The remaining notes are on the crystal's structure and ground state.", "r²SCAN puts the magnetic metals Cr, Fe and Co too low in energy beside many of their compounds, so one that has been made can seem unstable, most of all where that element is among its competing phases.", "r²SCAN can give a metal moments that are too large, or that the real one lacks, and can choose the wrong order.", "r²SCAN's large moments on Mn made several metals' volumes over 5% too large in our tests."], "values": {"log_moment_slope_with_log_volume": 1.26, "hydrostatic_bulk_modulus_GPa": 102}, "structure": {"cell": {"a": 5.845}, "sites": [["Mn", "4a", 0, 0, 0], ["Co", "4c", 0.25, 0.25, 0.25], ["Sb", "4b", 0.5, 0.5, 0.5]], "relaxed_in": "r²SCAN", "starting_structure": "a calculated one from the Materials Project"}, "ground_state": {"method": "r²SCAN", "program": "dft", "energy_above_hull_meV_per_atom": 48, "magnetic_order": "ferrimagnetic"}, "notes_on_the_results": {"notes": ["With 2% less and more volume (steps of 0.02 in ln V), and the shape and atoms relaxed, in the same magnetic order, the pressure changes by +2.15 and −1.93 GPa, which is a bulk modulus of 102 GPa.", "The integral of the spin density's size, which is 1.55 μB per atom, changes by −2.52% when squeezed and by +2.53% when stretched, so d ln m/d ln V is 1.26. The net moment changes by −0.012 and +0.007 μB per formula unit.", "The remaining notes are on the crystal's structure and ground state.", "The crystal lies 48 meV per atom above another structure of this formula, one from the Materials Project in space group Fm-3m."]}, "run_times": {"this_property": ["r²SCAN relaxation in a fixed cell, 3 runs (3 atoms, 16×16×16 k-mesh, spin-polarised, 1 step): 9 s each on 16 vCPUs (AMD EPYC), summing to 27 s."]}}